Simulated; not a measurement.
{"formula": "ScI2Cl", "space_group": "C2/m", "property": "orbital make-up of the electronic states", "method": {"name": "r²SCAN+rVV10, with Löwdin's projections of the states", "program": "our DFT code", "known_error": "In our tests on 61 crystals, our DFT code and VASP agreed within 0.05 eV on a centre and 1 point on a share nine times in ten, but another choice of orbitals often changes a share by 10 to 60% of itself, and typically moves a centre by 0.1 eV, or by 0.3 for an early metal's d and 0.7 for a metal's p."}, "notes": ["Our DFT code projects the states on free atoms' orbitals, made orthogonal by Löwdin's method, and our own script averages over energy, so counts and shares are approximate.", "A shell's centre is the mean energy of the middle 80% of its filled states, over all its element's atoms, and its marks are the means around their 10% and 90% points. Its count includes its share of the bonds, so a formally empty shell has one too.", "Energies are from the valence-band top, and states are counted down to −17 eV. A shell may have gaps between its marks, so its centre is a mean and needn't be a level. Weight in a distant band can pull a mark far out, and the centre too.", "The shares of the highest filled and the lowest empty state are means over any states that are degenerate with them. Those within 0.3 eV can differ, since a flatter band nearby can outweigh that state.", "The rest of the states lies in shells that aren't named, such as most elements' outer s, or in no orbital, as between the atoms. Most metals' empty p shells aren't projected on, so their neighbours' counts and shares take in part of that weight.", "The d shell of Sc is wide enough to take in part of the neighbours' states, so its weight in the filled states can be too high.", "These states are calculated without spin–orbit coupling, which would split I 5p.", "The remaining notes are on the crystal's structure and ground state.", "The gap of a halide in r²SCAN+rVV10 is typically 25 to 35% too narrow, by our tests.", "With spin–orbit coupling a gap in r²SCAN+rVV10 is usually too narrow, so it needn't be nearer the real one than the gap without."], "values": {"filled_shells": {"Sc 3d": {"electrons_per_atom": 1.6, "centre_eV": null, "lower_mark_eV": null, "upper_mark_eV": -1.0}, "I 5p": {"electrons_per_atom": 5.3, "centre_eV": -1.65, "lower_mark_eV": -3.0, "upper_mark_eV": -0.5}, "Cl 3p": {"electrons_per_atom": 5.4, "centre_eV": -3.32, "lower_mark_eV": -4.1, "upper_mark_eV": -1.9}}, "shares_within_0.3_eV_of_the_valence_band_top_percent": {"I 5p": 93, "Sc 3d": 4, "Cl 3p": 2, "the rest": 1}, "shares_within_0.3_eV_of_the_conduction_band_bottom_percent": {"Sc 3d": 88, "I 5p": 6, "Cl 3p": 3, "the rest": 3}, "shares_of_the_highest_filled_state_percent": {"I 5p": 94, "Cl 3p": 3, "Sc 3d": 3}, "shares_of_the_lowest_empty_state_percent": {"Sc 3d": 86, "I 5p": 5, "Cl 3p": 5, "the rest": 5}}, "structure": {"cell": {"a": 7.13, "b": 11.706, "c": 7.163, "beta": 108.24}, "sites": [["Sc", "4g", 0, 0.1588, 0], ["I", "8j", 0.2488, 0.1716, 0.7532], ["Cl", "4i", 0.1934, 0, 0.2057]], "relaxed_in": "r²SCAN+rVV10", "starting_structure": "a calculated one, made by putting other elements into a structure from the Materials Project or the Crystallography Open Database and relaxing it with the learned potential PET-OMat"}, "ground_state": {"method": "r²SCAN+rVV10", "program": "our DFT code", "energy_above_hull_meV_per_atom": 21, "magnetic_order": "none"}, "notes_on_the_results": {"notes": ["Part of Sc 3d lies far down, among the s bands, which pull its lower mark down to −8.5 eV, and can pull its centre too, which comes out at −2.63 eV, so neither is given as a value."]}, "run_times": {"this_property": ["Our DFT code, r²SCAN+rVV10 single point with density of states (8 atoms, 100 k-points, 800-point k-mesh for the density of states): 21 s on 16 vCPUs (AMD EPYC)."]}}